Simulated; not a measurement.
{"formula": "Ba3Sb2P", "space_group": "P-62m", "property": "large polarons", "method": {"name": "r²SCAN+rVV10, by Fröhlich's model and Feynman's solution of it, from the band masses, the Born charges and the vibrations at Γ, with the response to a field in r²SCAN", "program": "dft", "known_error": "In our tests on six simple semiconductors and halides, the electrons' coupling lay within 20% of the value that follows from measurements in five (listed by Devreese, arXiv:cond-mat/0004497) and was half of it in CuCl (whose measured phonon we took from memory), and holes, edges of d or f bands and compounds of Pb, Bi or Po weren't tested."}, "notes": ["Spin–orbit coupling is left out. Where an edge is made of the levels of Sb, other than s levels, it can change that carrier's mass severalfold, and the other values change with the mass.", "Masses are in electron masses, at the polar phonons' energy from each band edge, and α is the Fröhlich coupling. The model leaves out short-range forces, which can trap a carrier whatever its α.", "The remaining notes are on the crystal's structure and ground state.", "Without spin–orbit coupling, a narrow gap in r²SCAN+rVV10 of a compound of Sb, Te, Hg or Tl can be too wide as well as too narrow.", "With spin–orbit coupling a gap in r²SCAN+rVV10 is usually too narrow, so it needn't be nearer the real one than the gap without."], "caution": "Some of these results are doubtful; see the notes after them.", "structure": {"cell": {"a": 8.974, "c": 6.753}, "sites": [["Ba", "3f", 0.2897, 0, 0], ["Ba", "3g", 0.6623, 0, 0.5], ["Sb", "4h", "1/3", "2/3", 0.2134], ["P", "2e", 0, 0, 0.3303]], "relaxed_in": "r²SCAN+rVV10", "starting_structure": "a calculated one from the Open Quantum Materials Database"}, "values": {"electron_frohlich_coupling": 0.768, "electron_polaron_binding_meV": 15, "electron_polaron_mass_m_e": 0.24, "hole_frohlich_coupling": 1.04, "hole_polaron_binding_meV": 20, "hole_polaron_mass_m_e": 0.8, "mean_longitudinal_polar_phonon_meV": 19}, "ground_state": {"method": "r²SCAN+rVV10", "program": "dft", "energy_above_hull_meV_per_atom": 28, "magnetic_order": "none"}, "notes_on_the_results": {"notes": ["ε∞ is 8.29 and ε₀ is 13.2, and 1/ε∞ − 1/ε₀, as a mean over directions, is 0.0458. The longitudinal polar modes that screen most lie between 11 and 25 meV.", "Electrons, at A: the conductivity mass is 0.20, and α uses ⟨√m⟩² = 0.35. Summed over the polar modes, α is 0.77, and with a mean phonon of 19 meV the length √(ħ/2mω) is 23.7 Å. The polaron is bound by 15.1 meV, and its mass is 0.24. With the band's anisotropy, the coupling is taken to add to the polaron's mass as α = 1.20 would in a round band. By direction and band, the masses run from about 0.072 to 1.3 or more, so one mass stands for them only roughly.", "Holes, at Γ: the conductivity mass is 0.66, and α uses ⟨√m⟩² = 0.68, over 2 bands. Summed over the polar modes, α is 1.04, and with a mean phonon of 19 meV the length √(ħ/2mω) is 17.1 Å. The polaron is bound by 20.1 meV, and its mass is 0.80. By direction and band, the masses run from about 0.40 to 1.2 or more, so one mass stands for them only roughly.", "With so narrow a calculated gap, ε∞ and a light band's mass can be far off, and the polarons' values with them."]}, "run_times": {"this_property": ["r²SCAN+rVV10 finite-difference Γ-point phonons with their ground state (12 atoms, 80 k-points): 75 s on 16 vCPUs (AMD EPYC).", "r²SCAN DFPT permittivity and Born charges with their ground state (12 atoms, 80 k-points, 441-point k-mesh for the density and further k-points of its own for the field's response): 3.0 min on 16 vCPUs (AMD EPYC).", "r²SCAN+rVV10 single point with band energies, 2 runs (12 atoms, 80 k-points, bands at 42 k-points): 14 s each on 16 vCPUs (AMD EPYC).", "Together these used 75 vCPU-minutes."]}}